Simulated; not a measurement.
{"formula": "CaLaMg2Au4", "space_group": "R-3m", "property": "Mössbauer parameters", "of": {"nucleus": "197Au"}, "method": {"name": "r²SCAN", "program": "dft", "known_error": "Those of linear gold(I) were 11 to 38% too small, and those of square-planar gold(III) up to 1.9 mm/s off, most of all where the measured one is near zero."}, "notes": ["Spin–orbit coupling is left out, which can move the gradients at and beside Au. In our tests it moved some heavy elements' by next to nothing, and Bi's in Bi₂Se₃ by over half.", "The line was fitted to shifts from −1.47 to +2.45 mm/s, so one outside that range may be further off."], "values": {"sites": {"Au1": {"isomer_shift_mm_per_s": null, "quadrupole_splitting_mm_per_s": 1.74, "Vzz_1e21_V_per_m2": 16.4, "asymmetry": 0, "Vzz_axis": "along c (towards a neighbouring Ca)"}, "Au2": {"isomer_shift_mm_per_s": null, "quadrupole_splitting_mm_per_s": 1.78, "Vzz_1e21_V_per_m2": 16.8, "asymmetry": 0, "Vzz_axis": "along c"}}}, "structure": {"cell": {"a": 4.688, "c": 28.571}, "sites": [["Ca", "3a", 0, 0, 0], ["La", "3b", 0, 0, 0.5], ["Mg", "6c", 0, 0, 0.2549], ["Au", "6c", 0, 0, 0.1058], ["Au", "6c", 0, 0, 0.3901]], "relaxed_in": "r²SCAN", "starting_structure": "a calculated one from the Alexandria database"}, "ground_state": {"method": "r²SCAN", "program": "dft", "energy_above_hull_meV_per_atom": 22, "magnetic_order": "none"}, "notes_on_the_results": {"notes": ["The parameters are for atoms at rest. Velocities are for the γ ray of 77.3 keV. The splitting has the sign of eQVzz, for the ground level's tabulated quadrupole moment Q of +547 mb (Stone, IAEA, INDC(NDS)-0833, 2021). A site's number counts its element's sites in the structure's order.", "At Au1 the isomer shift comes out as +5.89 mm/s.", "At Au2 the isomer shift comes out as +5.62 mm/s.", "By Löwdin's projections in the DFT code, Au1's d orbitals hold 9.71 electrons, and dxy + dx²−y² − (dxz + dyz)/2 − dz² is 0.00, with z along the axis of Vzz; Au2's d orbitals hold 9.75 electrons, and dxy + dx²−y² − (dxz + dyz)/2 − dz² is +0.01, with z along the axis of Vzz. These counts move charge from anions to cations, so they compare only between sites with like neighbours, and to about 0.03 electron. A positive imbalance makes Vzz more positive, but uneven p orbitals, which aren't counted, often outweigh it.", "The isomer shift is against a source in Pt, from the density at the nucleus by a straight line that is fitted to the measured shifts of 12 sites. It misses those by nearly a fifth of their range, so the shift isn't given as a value."]}, "run_times": {"this_property": ["r²SCAN single point with electric field gradients (8 atoms, 2,700 k-points): 93 s on 4 vCPUs (Intel Xeon).", "r²SCAN single point with electric field gradients on a coarser k-mesh as a check (8 atoms, 1,323 k-points): 91 s on 4 vCPUs (Intel Xeon).", "r²SCAN single point (8 atoms, 578 k-points): 26 s on 4 vCPUs (AMD EPYC).", "Together these used 14 vCPU-minutes."]}}